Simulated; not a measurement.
{"formula": "YS", "space_group": "Fm-3m", "property": "the elastic constants, and the bulk, shear and Young's moduli, in HSE06+D3", "method": {"name": "small strains in HSE06, starting from the crystal as relaxed in HSE06+D3", "program": "dft", "run_in": "HSE06+D3", "as_run": ["The DFT code strained the relaxed crystal in HSE06+D3. Its stresses are corrected for a coarse k-mesh by runs of r²SCAN+rVV10. r²SCAN has next to no gap there, so that correction is rough."], "in_general": "The crystal is relaxed in HSE06, with D3 dispersion if its ground state is in HSE06+D3 or has layers, chains or molecules, and strained slightly along each independent direction, in its magnetic order. Each cell's atoms are relaxed on a coarse k-mesh, and r²SCAN's change of stress on a fine one corrects for that, except in magnetic, correlated or nearly gapless insulators. The moduli are Hill's means at 0 K. The DFT code relaxes the crystal and each strained cell's atoms, and gives the stresses. Our own scripts combine them and fit the constants."}, "caution": "Some of these results are doubtful; see the notes after them.", "structure": {"cell": {"a": 5.425}, "sites": [["Y", "4a", 0, 0, 0], ["S", "4b", 0.5, 0.5, 0.5]], "relaxed_in": "HSE06+D3", "starting_structure": "a measured one from the Crystallography Open Database"}, "values": {"bulk_modulus_in_HSE06+D3_in_GPa": 112, "shear_modulus_in_HSE06+D3_in_GPa": 52, "Young's_modulus_in_HSE06+D3_in_GPa": 136}, "notes_on_the_results": {"notes": ["The DFT code strained the relaxed crystal in HSE06+D3. Its stresses are corrected for a coarse k-mesh by runs of r²SCAN+rVV10. r²SCAN has next to no gap there, so that correction is rough.", "Elastic constants in GPa (atoms relaxed under strains of about 2%): C₁₁ = 285, C₁₂ = 25.2, C₄₄ = 25.6.", "A polycrystal, by Hill's mean: bulk modulus 112 GPa, shear modulus 52.5 GPa, Young's modulus 136 GPa, Poisson's ratio 0.30. The crystal is so anisotropic that the mean is only a rough guide, since Reuss's and Voigt's bounds put the shear modulus between 37.7 and 67.2 GPa.", "With 1,331 k-points on the coarse mesh in place of 1,000, the bulk and shear moduli are 112 and 53.7 GPa, and single strains' stiffnesses move by up to 4%.", "Held at the hybrid's lattice and not its own, and with its atoms relaxed, r²SCAN+rVV10 gives a bulk modulus of 125 GPa and a shear modulus of 55.4 GPa."], "on_the_method": {"caveats": ["With 1,331 k-points on the coarse mesh in place of 1,000, the bulk and shear moduli are 112 and 53.7 GPa, and single strains' stiffnesses move by up to 4%."]}}, "run_times": {"this_calculation": ["r²SCAN+rVV10 relaxation in a fixed cell for the elastic constants (2 atoms, 21×21×21 k-mesh, 1 step): 11 s on 4 vCPUs (Intel Xeon).", "r²SCAN+rVV10 relaxation in a fixed cell for the elastic constants, 2 runs (2 atoms, 21×21×21 k-mesh, 1 step): 7 to 10 s each on 16 vCPUs.", "HSE06+D3 relaxation in a fixed cell for the elastic constants, 2 runs (2 atoms, 10×10×10 k-mesh, 1 step): 19 to 23 s each on 16 vCPUs (AMD EPYC).", "r²SCAN+rVV10 single point for the elastic constants, 6 runs (2 atoms): from 2 s (11×11×11 k-mesh) to 17 s (21×21×21 k-mesh) on 4 vCPUs, summing to 47 s.", "HSE06+D3 single point for the elastic constants, 2 runs (2 atoms, 11×11×11 k-mesh): 25 to 34 s each on 16 vCPUs (AMD EPYC).", "Together these used 35 vCPU-minutes."]}}